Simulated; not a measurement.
{"formula": "Mg2Si", "space_group": "Fm-3m", "property": "point defect", "of": {"defect": "Mg vacancy"}, "method": {"name": "r²SCAN supercell at one k-point, searched from several starting structures in PBEsol, corrected for its size, and set against HSE06's band edges, with the energies of the states that are stable or nearly so from a larger supercell of 108 atoms", "program": "VASP 6.6.1, with our DFT code for the band edges and the permittivity, and pydefect 0.10.1 for the correction", "known_error": "This sort of defect wasn't checked systematically, but donors' levels deeper than 0.1 eV were 0.4 eV from measured ones on average, and anion vacancies' 0.6 eV; formation energies were 0.5 eV off for Schottky and Frenkel pairs, nearly all in halides, and a like calculation of neutral oxygen vacancies was 0.8 eV off; those tests had no larger supercell."}, "notes": ["Aligned by the mean electrostatic potential, HSE06's valence-band top lies 0.18 eV below r²SCAN's, and its conduction-band bottom 0.06 eV below r²SCAN's, whose gap is 0.45 eV with the supercell's settings. Unless it is said below, a deep level stays put while those edges move, so its depth changes by that edge's shift.", "At a charge of 0 or above, the vacancy's holes can bond the anions around it in many ways. So further starting structures brought those anions together, or moved one towards the empty site. The most promising new structures, if any, were also relaxed in r²SCAN, and count where it finds them clearly lower. A still lower one isn't ruled out."], "caution": "Some of these results are doubtful; see the notes after them.", "values": {"host_band_gap_eV": 0.56, "stable_charges": [0, -1, -2], "transition_levels": [{"charges": "0/-1", "above_valence_band_eV": 0.03, "below_conduction_band_eV": 0.54, "kind": "shallow acceptor"}, {"charges": "-1/-2", "above_valence_band_eV": 0.1, "below_conduction_band_eV": 0.46, "kind": "shallow acceptor"}], "formation_energy_with_fermi_level_at_valence_band_top_eV": {"0": 2.04, "-1": 2.07, "-2": 2.17}, "formation_energy_with_fermi_level_in_mid_gap_eV": 1.6, "growth_for_these_energies": {"favours_the_defect": "most", "chemical_potentials_from_elements_at_0_K_eV": {"Mg": -0.3}, "in_equilibrium_with": ["elemental Si"]}, "opposite_growth": {"chemical_potentials_from_elements_at_0_K_eV": {"Mg": 0.0}, "in_equilibrium_with": ["elemental Mg"], "adds_to_formation_energy_eV": 0.31}}, "structure": {"cell": {"a": 6.338}, "sites": [["Mg", "8c", 0.25, 0.25, 0.25], ["Si", "4a", 0, 0, 0]], "relaxed_in": "r²SCAN", "starting_structure": "a measured one from the Crystallography Open Database"}, "ground_state": {"method": "r²SCAN", "program": "our DFT code", "energy_above_hull_meV_per_atom": 0, "magnetic_order": "none"}, "notes_on_the_results": {"notes": ["Charges from +4 to −2 were calculated, in a supercell of 48 atoms whose images lie 11.0 Å apart. There, at one mean-value k-point, away from Γ, VASP relaxed 21 defect structures with PBEsol, and then, with r²SCAN, the best at each charge that the defect held. A relaxation stops, often at its first step in the second functional, once it is predicted to gain under 4 meV more in the first or 8 meV in the second, and that gain is counted. One that runs out of steps may have up to 50 meV left. The size correction (after Kumagai and Oba) uses a static permittivity of 19.7.", "With r²SCAN, VASP also relaxed the states that are stable or nearly so in a larger supercell, of 108 atoms whose images lie 14.2 Å apart, and corrected them likewise. That changed their energies by −0.15 eV at −2. The results include those changes, while the structures and any other state's energy are the first cell's. Counting from the valence-band top, the first cell alone gave (0/−1) shallow, about 0.025 eV from the valence-band top by a hydrogen-like model; (−1/−2) shallow, about 0.1 eV from the valence-band top by a hydrogen-like model. A still larger cell might move the formation energy by up to as much again, either way.", "The level (0/−1) is shallow: no deeper state of its hole was found by a search that began in PBEsol, and a hydrogen-like model with a calculated band mass of 0.71 free-electron masses binds it by roughly 0.025 eV. The level (−1/−2) is shallow: no deeper state of its hole was found by a search that began in PBEsol, and a hydrogen-like model with a calculated band mass of 0.71 free-electron masses binds it by roughly 0.1 eV.", "At a charge of −2, its 4 nearest Si (at first 2.74 Å away) move about 0.1 Å outwards, and its 6 nearest Mg (at first 3.17 Å away) move about 0.2 Å inwards.", "With the Fermi level at the valence-band top, the formation energy is 4.12 eV at a charge of +4, 3.43 eV at +3 and 3.05 eV at +2. By these runs those charges are never stable, and in a larger cell the defect may not keep them.", "The remaining notes are on the crystal's structure and ground state.", "In r²SCAN, a gap as narrow as this crystal's is often half the real one, or less."]}, "run_times": {"this_property": ["Our DFT code, r²SCAN single point (3 atoms, 5×5×5 k-mesh): 4 s on 4 vCPUs (AMD EPYC).", "Our DFT code, HSE06 single point with band energies (3 atoms, 6×6×6 k-mesh, bands at 1 k-point): 7 s on 16 vCPUs (AMD EPYC).", "Our DFT code, r²SCAN single point with band energies (3 atoms, 7×7×7 k-mesh, bands at 4 k-points): 4 s on 4 vCPUs (AMD EPYC).", "Our DFT code, r²SCAN DFPT Γ-point phonons, permittivity and Born charges with their ground state (3 atoms, 6×6×6 k-mesh, 9×9×9 k-mesh for the density and further k-points of its own for the field's response): 16 s on 4 vCPUs (AMD EPYC).", "pydefect, finite-size charge corrections, 22 runs: 2 to 3 s each on 4 vCPUs, summing to 51 s.", "Its runs, timed or not, include those on the perfect crystal, and any on an element, but not those behind its hull of competing phases."]}}